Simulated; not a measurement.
{"formula": "AsI3", "space_group": "R-3", "property": "the gap and the moments in a hybrid functional", "method": {"name": "a hybrid functional, starting from the crystal as relaxed in r²SCAN+rVV10", "program": "dft", "settings": {"hybrid": "B3LYP"}, "run_in": "B3LYP", "as_run": ["The DFT code calculated the crystal as relaxed in r²SCAN+rVV10, with no atom moved, in B3LYP, which has 20% exact exchange at every range, with parameters fitted to molecules."], "in_general": "Bands and any moments are made self-consistent in the hybrid from the ground state's magnetic order, with atoms held and without spin–orbit coupling. The less a crystal screens, the more exact exchange it needs. In our tests against 125 nonmagnetic solids' measured gaps, HSE06 was mostly nearer where PBE0 gave under 5 eV, which averaged 0.5 too wide. PBE0 was nearer above. Beyond 6.5 eV both fell short. The DFT code gives the levels and the moments, and our own scripts find the band edges among them.", "caveats": ["Spin–orbit coupling, which is left out, may narrow this gap. In our tests on 207 iodides, pooled over methods from PBE and r²SCAN to hybrids and G₀W₀, it took 0.2 eV off the gap in the median, and up to 0.5."]}, "notes": ["The DFT code calculated the crystal as relaxed in r²SCAN+rVV10, with no atom moved, in B3LYP, which has 20% exact exchange at every range, with parameters fitted to molecules."], "values": {"band_gap_by_B3LYP_in_eV": 3.22}, "structure": {"cell": {"a": 7.156, "c": 20.419}, "sites": [["As", "6c", 0, 0, 0.1824], ["I", "18f", 0.0055, 0.3251, 0.7495]], "relaxed_in": "r²SCAN+rVV10", "starting_structure": "a measured one from the Crystallography Open Database"}, "notes_on_the_results": {"notes": ["Band gap (B3LYP): 3.22 eV, indirect, from a point near k = (0.19, −0.11, 0.67) to a point near k = (0.24, −0.1, 0.24). At their nearest, the two edges' k-points lie 0.14 Å⁻¹ apart. The least direct gap is 3.27 eV, at a point near k = (0.26, −0.11, 0.33). Spin–orbit coupling, which is left out, may narrow this gap. In our tests on 207 iodides, pooled over methods from PBE and r²SCAN to hybrids and G₀W₀, it took 0.2 eV off the gap in the median, and up to 0.5. r²SCAN+rVV10's own gap is 2.33 eV, and its least direct gap is 2.38 eV. Here k is in the reciprocal axes of the conventional cell."]}, "run_times": {"this_calculation": ["B3LYP single point with band energies (8 atoms, 50 k-points, bands at 5 k-points): 99 s on 16 vCPUs (Intel Xeon)."]}}